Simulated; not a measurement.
{"formula": "MgCuP", "space_group": "P-62m", "property": "electric field gradients and quadrupole couplings", "method": {"name": "r²SCAN", "program": "dft", "known_error": "These runs use's own PAW data, which differ from the ground state's."}, "notes": ["The gradients are for atoms at rest. Vzz is the tensor's principal value of largest size. A coupling is the size of eQVzz/h, for the isotope's tabulated quadrupole moment Q (Stone, IAEA, INDC(NDS)-0833, 2021). A site's number counts its element's sites in the structure's order."], "caution": "Some of these results are doubtful; see the notes after them.", "structure": {"cell": {"a": 6.315, "c": 3.8}, "sites": [["Mg", "3f", 0.4115, 0, 0], ["Cu", "3g", 0.7492, 0, 0.5], ["P", "1a", 0, 0, 0], ["P", "2d", "1/3", "2/3", 0.5]], "relaxed_in": "r²SCAN", "starting_structure": "a calculated one from the Open Quantum Materials Database"}, "values": {"sites": {"Mg": {"Vzz_1e21_V_per_m2": -0.12, "asymmetry": 0.04, "isotope": "25Mg", "quadrupole_coupling_size_MHz": 0.56, "highest_NQR_line_MHz": 0.168}, "Cu": {"Vzz_1e21_V_per_m2": 1.95, "asymmetry": 0.11, "Vzz_axis": "along c", "isotope": "63Cu", "quadrupole_coupling_size_MHz": 10.4, "highest_NQR_line_MHz": 5.19}, "P1": {"Vzz_1e21_V_per_m2": 2.17, "asymmetry": 0.0}, "P2": {"Vzz_1e21_V_per_m2": -2.43, "asymmetry": 0.0}}}, "ground_state": {"method": "r²SCAN", "program": "dft", "energy_above_hull_meV_per_atom": 9, "magnetic_order": "none"}, "notes_on_the_results": {"notes": ["By Löwdin's projections in the DFT code, Cu's d orbitals hold 9.80 electrons, and dxy + dx²−y² − (dxz + dyz)/2 − dz² is −0.01, with z along the axis of Vzz. These counts move charge from anions to cations, so they compare only between sites with like neighbours, and to about 0.03 electron. A positive imbalance makes Vzz more positive, but uneven p orbitals, which aren't counted, often outweigh it.", "At Mg, P1 and P2, a coarser mesh of k-points may change the gradient by up to a quarter, or by 0.04 × 10²¹ V/m² where it is small.", "The remaining notes are on the crystal's structure and ground state.", "The crystal lies 9 meV per atom above another structure of this formula, one from the Materials Project in space group Pnma.", "The ground state's bands, in r²SCAN, touch or overlap only slightly, and that functional can close a real gap."]}, "run_times": {"this_property": ["r²SCAN single point with electric field gradients (9 atoms, 3,718 k-points): 91 s on 4 vCPUs (Intel Xeon).", "r²SCAN single point with electric field gradients on a coarser k-mesh as a check (9 atoms, 1,700 k-points): 27 s on 4 vCPUs (Intel Xeon).", "r²SCAN single point (9 atoms, 832 k-points): 29 s on 4 vCPUs (AMD EPYC).", "Together these used 9.8 vCPU-minutes."]}}